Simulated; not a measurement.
{"formula": "KCa3RhO6", "space_group": "R-3c", "property": "magnetocrystalline anisotropy and orbital moments", "method": {"name": "r²SCAN with spin–orbit coupling, by second variation with a local stand-in for r²SCAN's exchange–correlation kernel in the spins' response", "program": "dft", "known_error": "Our tests hardly cover such a crystal, and so don't give its error."}, "notes": ["Orbital moments are means over a site's atoms, within atomic spheres, in second variation, and positive where parallel to the atom's spin.", "With 4d and 5d ions we have set three insulators against measurements, whose sizes are uncertain by a factor of two or three. For SrRu₂O₆ and NaOsO₃ r²SCAN gave the measured easy axis, but a smaller size, by up to about five times, or fifteen with canting left out. For (NH₄)₂ReF₆, with rubidium standing in for its ammonium, it gave about twice the size that a powder's susceptibility suggests, and the other sign.", "The finest k-mesh has 432 points, with 160 empty bands and a smearing of 0.05 eV.", "The anisotropy is for 0 K, and includes the dipolar energy. We haven't tested the orbital moments against measurements.", "The remaining notes are on the crystal's structure and ground state.", "r²SCAN can choose the wrong magnetic order, or give one to a crystal that really has none."], "caution": "Some of these results are doubtful; see the notes after them.", "structure": {"cell": {"a": 9.143, "c": 11.927}, "sites": [["K", "6a", 0, 0, 0.25], ["Ca", "18e", 0.3648, 0, 0.25], ["Rh", "6b", 0, 0, 0], ["O", "36f", 0.0379, 0.1986, 0.4102]], "relaxed_in": "r²SCAN", "starting_structure": "a guess, made by putting other elements into a known structure and scaling its cell"}, "values": {"anisotropy_constant_MJ_per_m3": -7.12, "anisotropy_energy_meV_per_magnetic_atom": -6.4, "easy_plane_at_right_angles_to": "c", "direction_is_clear_of_the_known_error": null, "orbital_moments_μB": {"spins along c": {"Rh": 0.001, "O": 0.004}, "spins along a": {"Rh": 0.116, "O": 0.009}}}, "ground_state": {"method": "r²SCAN", "program": "dft", "energy_above_hull_meV_per_atom": 72, "magnetic_order": "antiferromagnetic"}, "notes_on_the_results": {"notes": ["In the calculated order, spins are opposed in all of the Rh–Rh pairs at 5.64 Å and in all at 5.96 Å. The real crystal's pattern can be another.", "These values may be far off, even in sign, since it is an insulator whose Rh has 3 of one spin's d orbitals, and 1 of the other's, over 80% full. In a 4d or 5d ion with four d electrons, spin–orbit coupling may really cancel the moment.", "Spin–orbit coupling is added to the collinear state by second variation. In r²SCAN the spin moments within atomic spheres are Rh ±0.90, O ±0.10 μB. Without spin–orbit coupling, and on a rough k-mesh, the gap is about 0.1 eV.", "The spins come out lying in the plane at right angles to c. Along c they cost 6.40 meV per magnetic atom more, so K = −7.12 MJ/m³, to within about 0.02 from the k-points and their smearing.", "In meV per magnetic atom, the energy along a less that along c is made of −6.40 from spin–orbit coupling in second variation and +0.00 from the dipolar fields of every atom's moment, an anion's too (without a sample's shape). Half the change in each element's spin–orbit energy is K +0.06, Ca +0.11, Rh −6.79, O −0.28. That splits what two elements cause together equally between them, and would add up to the first part if second order were exact.", "The remaining notes are on the crystal's structure and ground state.", "Without a U, the gap in r²SCAN of a compound with moments on an open d shell can be several times too narrow.", "The ground state leaves out spin–orbit coupling, which is strong on Rh, and can change or remove the moments, and with them the order and any gap."]}, "run_times": {"this_property": ["r²SCAN single point with force-theorem magnetic anisotropy, 2 runs (22 atoms, 54 k-points, spin-polarised): 31 s and 2.3 min (432-point k-mesh for the non-self-consistent bands) on 16 vCPUs (Intel Xeon).", "pymatgen, Ewald sums of magnetic dipoles: 2 s on 4 vCPUs (AMD EPYC).", "Together these used 45 vCPU-minutes."]}}